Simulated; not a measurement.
{"formula": "La2Ag2In", "space_group": "P4/mbm", "property": "electric field gradients and quadrupole couplings", "method": {"name": "r²SCAN", "program": "dft", "known_error": "In our tests on 74 crystals, 83 quadrupole couplings of various elements lay typically 10% from the measured ones, and within 25% four times in five, though small ones can be far off."}, "notes": ["The gradients are for atoms at rest. Vzz is the tensor's principal value of largest size. A coupling is the size of eQVzz/h, for the isotope's tabulated quadrupole moment Q (Stone, IAEA, INDC(NDS)-0833, 2021).", "Spin–orbit coupling is left out, which can move the gradients at and beside In. In our tests it moved some heavy elements' by next to nothing, and Bi's in Bi₂Se₃ by over half."], "caution": "Some of these results are doubtful; see the notes after them.", "structure": {"cell": {"a": 8.141, "c": 4.115}, "sites": [["La", "4g", 0.1782, 0.6782, 0], ["Ag", "4h", 0.3774, 0.8774, 0.5], ["In", "2b", 0, 0, 0.5]], "relaxed_in": "r²SCAN", "starting_structure": "a calculated one from the Open Quantum Materials Database"}, "values": {"sites": {"La": {"Vzz_1e21_V_per_m2": 0.66, "asymmetry": 0.11, "isotope": "139La", "quadrupole_coupling_size_MHz": 3.27, "highest_NQR_line_MHz": 0.699}, "Ag": {"Vzz_1e21_V_per_m2": 9.62, "asymmetry": 0.05}, "In": {"Vzz_1e21_V_per_m2": 7.29, "asymmetry": 0.0, "Vzz_axis": "along c", "isotope": "115In", "quadrupole_coupling_size_MHz": 136, "highest_NQR_line_MHz": 22.7}}}, "ground_state": {"method": "r²SCAN", "program": "dft", "energy_above_hull_meV_per_atom": 16, "magnetic_order": "none"}, "notes_on_the_results": {"notes": ["By Löwdin's projections, In's p orbital along the axis of Vzz holds 0.71 electrons, and the two across it 0.89 each on average. These counts move charge from anions to cations, so they compare only between sites with like neighbours, and to about 0.03 electron. In our tests an imbalance of under 0.2 electron followed the gradient poorly.", "At La and Ag, a coarser mesh of k-points may change the gradient by up to a quarter, or by 0.04 × 10²¹ V/m² where it is small.", "The remaining notes are on the crystal's structure and ground state.", "The crystal lies 16 meV per atom above another structure of this formula, one built by analogy with a form of Sm₂Ni₂In, in space group Cmmm."]}, "run_times": {"this_property": ["r²SCAN single point with electric field gradients, 2 runs (10 atoms): 13 s (704 k-points) and 15 s (1,372 k-points) on 16 vCPUs (AMD EPYC).", "r²SCAN single point (10 atoms, 350 k-points): 47 s on 4 vCPUs (Intel Xeon).", "Together these used 11 vCPU-minutes."]}}